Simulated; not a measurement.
{"formula": "DyMoO4Cl", "space_group": "C2/m", "property": "doping limits", "method": {"name": "r²SCAN supercells of the charged native defects, at one k-point, corrected for their size, and set against HSE06's band edges", "program": "VASP 6.6.1, with our DFT code for the band edges and the permittivity, and pydefect 0.10.1 for the correction", "known_error": "Where two crystals' limits differed by 0.75 eV or more, the one with the lower value had reached the higher measured carrier density in 26 of 26 p-type pairs, mostly against three oxides, and 36 of 47 n-type ones, and in wide gaps the limits can be too hopeful by 0.7 eV or more."}, "notes": ["The limits are from vacancies of Dy, Mo, O and Cl; the vacancy of a whole MoO₄ ion; interstitial Dy, Mo, O and Cl; the antisites O on Dy, O on Mo, Cl on O, Cl on Dy, Cl on Mo, Dy on O, Dy on Cl, Mo on O, Mo on Cl, Mo on Dy, O on Cl and Dy on Mo. Net charges are in brackets, with any spin. With its electrons paired, each is taken at its usual charges, or, if it has none, at growing charges of both signs, up to one that is too great for it, and beyond 4 only as far as its ions' full charges lead. Unpaired electrons are tried where one of those states has a level for them. A listed state needn't be the defect's stable one anywhere in the gap, and at a high charge may include carriers that the host traps beside it. No molecular ion was calculated as an interstitial. The supercell has 56 atoms, and its images lie 9.9 Å apart. There, at one mean-value k-point, away from Γ, VASP relaxed 165 defect structures with PBEsol, and then, with r²SCAN, each defect's best at each charge that it held. A relaxation stops, often at its first step in the second functional, once it is predicted to gain under 4 meV more in the first or 8 meV in the second, and that gain is counted. One that runs out of steps may have up to 50 meV left. The size correction (after Kumagai and Oba) uses a static permittivity of 8.2 to 9.9 by axis.", "A limit is the Fermi level at which the first of these native defects costs nothing, and says nothing of whether a dopant dissolves or is shallow. The growth may be as rich in Cl as the element is at 0 K, and isn't limited by the hot gas.", "The remaining notes are on the crystal's structure and ground state.", "Dy is calculated as trivalent, with its 4f electrons held in the core, so their moment and levels are left out. Its PAW file is pslibrary's, regenerated with an added f projector that was set by agreement with VASP.", "The gap in r²SCAN is usually too narrow, but the 4f levels that are left out, above all Pr's and Tb's, can really lie inside a wide gap, and make the real one narrower still."], "caution": "Some of these results are doubtful; see the notes after them.", "values": {"host_band_gap_eV": 3.8, "p_type_limit_above_valence_band_eV": 0.83, "n_type_limit_below_conduction_band_eV": null, "growth_for_these_limits": "the best for each doping", "are_only_lower_bounds": true}, "structure": {"cell": {"a": 10.223, "b": 7.224, "c": 6.82, "beta": 107.25}, "sites": [["Dy", "4i", 0.2229, 0, 0.1105], ["Mo", "4i", 0.3625, 0, 0.7315], ["O", "4i", 0.2953, 0, 0.4654], ["O", "4i", 0.4584, 0, 0.2007], ["O", "8j", 0.1997, 0.3106, 0.1529], ["Cl", "4i", 0.0092, 0, 0.7636]], "relaxed_in": "r²SCAN", "starting_structure": "a calculated one from the Materials Project"}, "ground_state": {"method": "r²SCAN", "program": "our DFT code", "energy_above_hull_meV_per_atom": 0, "magnetic_order_without_4f_moments": "none"}, "notes_on_the_results": {"notes": ["Aligned by the mean electrostatic potential, HSE06's valence-band top lies 0.52 eV below r²SCAN's, and its conduction-band bottom 0.34 eV above r²SCAN's, whose gap is 2.95 eV with the supercell's settings. The 4f electrons of Dy are held in the core, so any band edge, level or trapping that they would bring is left out. HSE06 can make a gap this wide too narrow, and both limits too hopeful. In our tests the limits were up to 0.7 eV too hopeful in main-group oxides and nitrides, and the gaps fell shortest in salts, while those of titanates and a tantalate were about right. The chemical potentials are bounded by the crystal's competing phases, calculated in our DFT code with r²SCAN at 0 K, and by O₂ at 1000 K and 1 bar, with free energies from CODATA and the NIST-JANAF tables. Any lower form of its own formula is ignored.", "p-type limit: 0.83 eV, counted from the valence-band top into the gap. With the Fermi level there, the Cl vacancy (+) costs nothing. This is in the growth that favours p-type doping most, with chemical potentials, counted from the elements at 0 K, of −9.33 eV for Dy, −5.15 eV for Mo, −1.10 eV for O and −0.40 eV for Cl, in equilibrium with O₂ gas at 1000 K and 1 bar, solid DyCl₃ from the Materials Project and solid MoO₂Cl₂ (structure by analogy). The limit depends on how stable solid MoO₂Cl₂ really is, for which only a predicted structure was used.", "In that growth, with the Fermi level at the valence-band top, the formation energies, in the order in which the donors would pin it, are −0.83 eV for the Cl vacancy (+), −1.27 eV for the O vacancy (2+), −1.20 eV for interstitial Dy (3+), −0.36 eV for Cl on O (+), −1.00 eV for Mo on Dy (3+), −1.28 eV for Dy on Cl (4+), −0.50 eV for the MoO₄ vacancy (2+), −0.92 eV for Dy on O (5+), −0.36 eV for Mo on Dy (2+, spin 1/2), −0.37 eV for the MoO₄ vacancy (3+, spin 1/2), 0.08 eV for interstitial Mo (5+, spin 1/2), 0.03 eV for interstitial Cl (+), 0.42 eV for interstitial Mo (6+), 0.56 eV for Dy on O (4+, spin 1/2), 1.23 eV for Mo on Cl (4+, spin 1/2), 1.54 eV for Mo on Cl (5+), 1.07 eV for interstitial Dy (2+, spin 1/2), 2.27 eV for Dy on Cl (3+, spin 1/2), 3.33 eV for Mo on O (4+), 3.21 eV for Dy on O (3+), 1.13 eV for the O vacancy (+, spin 1/2), 3.48 eV for Mo on Cl (3+), 4.28 eV for Mo on O (3+, spin 1/2), 4.12 eV for Cl on Dy (2+), 4.84 eV for Dy on O (2+, spin 3/2), 5.01 eV for Dy on Cl (2+), 5.38 eV for Mo on Cl (2+, spin 1/2), 5.78 eV for Mo on O (2+), 7.08 eV for O on Mo (2+, spin 1), 4.01 eV for Cl on Mo (+), 5.00 eV for Cl on Dy (+, spin 1/2), 5.86 eV for O on Dy (+), 6.46 eV for O on Mo (+, spin 1/2), 7.27 eV for Dy on Cl (+, spin 3/2), 7.52 eV for Dy on O (+, spin 1), 8.22 eV for Mo on O (+, spin 1/2) and 8.23 eV for Mo on Cl (+, spin 1). Where a defect costs more at a greater charge, by these energies it never takes that charge with the Fermi level in the gap. For a lower form of interstitial Mo (6+), O on Mo (4+), a lower form of Dy on O (3+), a lower form of Dy on Cl (2+), Mo on O (6+), Mo on O (8+), Mo on O (5+), a lower form of Mo on Cl (5+) and Mo on Cl (7+) there is only a rough estimate from PBEsol, by which each would pin the Fermi level later. Around the Cl vacancy (+), its 2 nearest Dy (at first 2.70 to 2.75 Å away) move about 0.2 Å outwards, its 5 nearest O (at first 3.04 to 3.26 Å away) move about 0.1 Å inwards, and its nearest Cl (at first 3.29 Å away) moves about 0.55 Å inwards.", "n-type limit: not settled, since the atoms didn't settle around O on Dy (5−) and one form of Cl on Dy (4−), which might pin first. The structures that did settle put it at −0.05 eV or more, counted from the conduction-band bottom into the gap. Only with the Fermi level at that value would interstitial O (2−) cost nothing. This is with chemical potentials, counted from the elements at 0 K, of −6.38 eV for Dy, −1.31 eV for Mo, −2.51 eV for O and −1.54 eV for Cl, in equilibrium with solid MoO₂ from the Materials Project, solid DyOCl from the Materials Project and solid Dy₂MoO₆ from the Materials Project.", "In that growth, with the Fermi level at the conduction-band bottom, the formation energies, in the order in which the acceptors would pin it, are 0.09 eV for interstitial O (2−), 0.62 eV for the Dy vacancy (3−), 0.94 eV for Cl on Dy (4−), 0.49 eV for interstitial Cl (−), 0.66 eV for O on Cl (−), 2.10 eV for Dy on Mo (3−), 2.60 eV for Cl on Dy (3−, spin 1/2), 2.15 eV for the Dy vacancy (2−, spin 1/2), 4.40 eV for O on Dy (3−), 3.47 eV for Cl on Dy (2−), 3.69 eV for Dy on Mo (2−, spin 1/2), 5.27 eV for O on Dy (2−, spin 1/2), 8.29 eV for Cl on Mo (3−), 6.39 eV for Mo on Cl (2−, spin 1/2), 6.64 eV for Mo on O (2−), 10.41 eV for O on Mo (3−, spin 1/2), 8.93 eV for Cl on Mo (2−, spin 1/2), 11.67 eV for O on Mo (2−), 6.42 eV for Mo on O (−, spin 1/2), 7.22 eV for Mo on Cl (−), 7.72 eV for O on Dy (−), 7.88 eV for Dy on O (−), 9.13 eV for Cl on Mo (−) and 13.31 eV for O on Mo (−, spin 1/2). Where a defect costs more at a greater charge, by these energies it never takes that charge with the Fermi level in the gap. For the Mo vacancy (6−), O on Mo (4−), O on Mo (6−), Cl on Mo (5−) and a lower form of Mo on Cl (−) there is only a rough estimate from PBEsol, by which each would pin the Fermi level later. Interstitial O (2−) has 1 Mo at 1.79 Å and 1 Dy at 2.25 Å, and one Cl atom has moved 0.7 Å away from it.", "O on Dy (3+), Cl on Dy (4+), Cl on Mo (3+), Cl on Mo (2+) and Mo on Cl (6+) are left out, since each doesn't hold that charge here, and takes electrons from the valence band or from distant atoms. The Cl vacancy (−), O on Mo (8−), Cl on Mo (7−), Cl on Mo (6−), Dy on O (3−), Dy on O (2−), Dy on Cl (2−), Dy on Cl (−), Mo on O (4−), Mo on O (3−) and Mo on Cl (3−) are left out, since each doesn't hold that charge here, and gives electrons to the conduction band or to distant atoms. Whether a defect holds a charge was tested only in PBEsol or r²SCAN, so a state that is left out might be held with the Fermi level between r²SCAN's band edge and HSE06's. One of the runs for O on Mo (4+) gave no usable energy, so a cheaper form may have been missed. A hole or an electron in a wide orbital that is made of a band's own states is taken to move with that band's edge from r²SCAN to HSE06. The formation energies above include that change, which is 0.52 eV for O on Mo (2+, spin 1), 0.52 eV for Cl on Dy (+, spin 1/2) and 0.67 eV for Dy on O (−).", "A self-trapped hole in the perfect crystal, which isn't counted here, costs nothing with the Fermi level 0.85 eV above the valence-band top, so by this method it pins the Fermi level there first."]}, "run_times": {"this_property": ["Our DFT code, r²SCAN single point (14 atoms, 48 k-points): 18 s on 4 vCPUs (Intel Xeon).", "Our DFT code, HSE06 single point with band energies (14 atoms, 48 k-points, bands at 5 k-points): 2.0 min on 16 vCPUs (Intel Xeon).", "Our DFT code, r²SCAN single point with band energies (14 atoms, 84 k-points, bands at 4 k-points): 22 s on 4 vCPUs (Intel Xeon).", "Our DFT code, r²SCAN DFPT Γ-point phonons, permittivity and Born charges with their ground state (14 atoms, 48 k-points): 9.4 min on 16 vCPUs (Intel Xeon).", "pydefect, finite-size charge corrections, 231 runs: 1 to 5 s each on 4 vCPUs, summing to 8.6 min.", "Its runs, timed or not, include those on the perfect crystal, and any on an element, but not those behind its hull of competing phases."]}}